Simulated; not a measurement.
{"subject": "SiGe with Al on 0.926% of the Si sites (2.2×10²⁰ cm⁻³)", "series": ["Dopants on 0.926% of the Si sites of SiGe (2.2×10²⁰ cm⁻³)", "Al on Si in SiGe"], "host": {"name": "SiGe", "space_group": "F-43m", "conventional_vectors_ang": {"a": [5.547, 0.0, 0.0], "b": [0.0, 5.547, 0.0], "c": [0.0, 0.0, 5.547]}, "about": "Its lattice was relaxed beforehand in our DFT code, with r²SCAN. It's an ordered model of an alloy whose real crystals are usually disordered.", "conduction_edge_at": "0.83 of the way from Γ to X", "valence_edge_at": "Γ"}, "cell": {"about": "One neutral dopant in a periodic cell with the undoped lattice, so the dopants form an ordered array, all of them substitutional, with no pairs, clusters or compensating defects. It doesn't show whether so much can be dissolved, or how much of it would be active in a real sample. In particular, one neutral dopant can't form a negative DX centre by taking another's electron.", "formula": "Ge108Si107Al", "nearest_dopants_apart_ang": 16.6, "vectors_ang": [[16.64, 0.0, 0.0], [0.0, 16.64, 0.0], [0.0, 0.0, 16.64]]}, "structure": {"method": "r²SCAN in VASP 6.6.1 (our patched build), on a k-mesh of 3×3×3, through Γ, with our own optimiser. PBEsol first relaxed 6 starts with no symmetry in a cell of 64 atoms: the dopant on its site, with its neighbours moved out or in, with a bond broken in either of two ways, and shaken. r²SCAN then relaxed the lowest few there, each with the symmetry that it nearly had, and the best once more with no symmetry and a bond stretched. The lowest, and up to three others that might be lower at this concentration, were then relaxed in this cell. A form with less symmetry is taken only if it's lower by about 0.03 eV. In r²SCAN, a dopant whose valence differs from the replaced atom's began with a moment, and unless one is given lost it, or was lower without it. A hybrid's own relaxation, which wasn't run, might trap a carrier that this leaves free.", "site": "Si site, beside 4 Ge", "point_group": "-43m", "keeps_the_site's_symmetry": true, "dopant's_move_ang": 0.0, "bonds_ang": ["Ge 2.439", "Ge 2.439", "Ge 2.439", "Ge 2.439"], "the_replaced_atom's_bonds_ang": ["Ge 2.402", "Ge 2.402", "Ge 2.402", "Ge 2.402"], "atoms_near_the_dopant_ang": ["Al 0.000 0.000 0.000", "Ge -1.408 -1.408 -1.408", "Ge -1.408 1.408 1.408", "Ge 1.408 -1.408 1.408", "Ge 1.408 1.408 -1.408", "Si -0.020 2.780 2.780", "Si 0.020 2.780 -2.780", "Si 0.020 -2.780 2.780", "Si -0.020 -2.780 -2.780", "Si 2.780 -0.020 2.780", "Si 2.780 0.020 -2.780", "Si 2.780 2.780 -0.020", "Si 2.780 -2.780 0.020", "Si -2.780 0.020 2.780", "Si -2.780 -0.020 -2.780", "Si -2.780 2.780 0.020", "Si -2.780 -2.780 -0.020"]}, "lattice_strain": {"method": "r²SCAN in VASP 6.6.1 (our patched build): the doped cell's stress, less the undoped cell's and corrected for the plane waves' cutoff and the forces left on its atoms, over the host's stiffness. This is the strain that would free the cell, to first order, averaged over the dopant's orientations. It includes the free carriers' own effect. The bands below are at the undoped lattice, and the gap's further change is the undoped host's under this strain, in r²SCAN.", "known_error": "Against measured lattices, for 17 dopants in Si, Ge, diamond, GaAs, GaSb and two oxides, the median error in the strain over the dopants' density was 0.25 Å³, or 9%, with every sign right, which passed our check. In those oxides, Nb's in SrTiO₃ was 1% too large, and Sn's in In₂O₃ 37% too small. It has no layered host.", "mean_linear_strain_percent": 0.031, "linear_strain_over_the_dopants'_density_ang3": 1.44, "gap's_further_change_eV": 0.001}, "bands": {"method": "Each method is a self-consistent run in VASP 6.6.1 (our patched build) on the structure above, with a Gaussian smearing of 0.08 eV and no spin–orbit coupling. Our own script unfolds its orbitals by projecting them on the host's Bloch states. A doped cell's band edge is where most of the weight of the host's edge state has gone, so the dopant's own states may lie in the gap beyond it. Where the dopant splits degenerate states, an edge or valley is the mean of those that fold onto one k-point of the cell. Changes are from the same cell with no dopant, and an edge's own shift is against the mean potential at the cores of the host's atoms beyond the dopant's neighbours. A share on an atom is that of the weight within all the atoms' spheres. Carriers count as free where over half of their orbital (or 35%, if that gives a whole number of them) lies on the host's few states nearest the edge, or nearly all on its nearest dozen, and the edge itself holds some. Two filled orbitals that share one such state evenly count as one. The plane waves reach 330 eV, with the PAW files Al_GW, Ge_GW and Si_GW. The undoped host's Fermi surface for that many carriers comes from fine k-meshes of its primitive cell, in the same method, at 0 K, and gives the rigid bands' values. The unfolded band's shift and slope at 4 pairs of k-points then give the values with the dopant, and those with the same carriers in a uniform background in its place. Those points lie away from the array's Bragg planes, on HSE06's surface for the nearest of 0.5, 1, 2 or 3 carriers in the cell. An ordered array also slows an orbital just by mixing in the host's states that it folds nearby, as a random alloy wouldn't. So the slope is divided by that which the same mixture of up to 14 of the nearest would have in the rigid bands. The Fermi level and the edges keep the array's repulsion between those states, except among nearly level ones, whose mean is taken. The optical mass is ne²/ε₀ωp², with ωp unscreened, so a measured plasma edge lies lower by about √ε∞. It has no enhancement by phonons. None of these functionals has the carriers' dynamical screening, which narrows a real doped crystal's gap, and only the hybrid has part of their exchange. The array folds host states near the valence edge onto each other, and the dopant's self-consistent potential mixes them. The scattering potential is the root-mean-square matrix element between those that first become nearly level, about 0.14 eV from the edge and 0.38 Å⁻¹ apart, times the cell's volume. Where a second band is nearly level at the same wavevector, the mean includes the element with it too, which may be zero by symmetry. In the Born approximation the rate of scattering between them goes as its square. It isn't a mobility, and says nothing of scattering between other states. It's left out where the dopant mixes them strongly with further levels.", "known_error": "The masses missed our check against measured plasma energies: for 10 pairs of host and dopant, HSE06's median error was 32%, and the meta-GGAs' 19 to 34%. In HSE06, Mo in In₂O₃ got no mass, and counts as a miss. P in Ge was within 1%, Sn in In₂O₃ about 10% too light, C in GaAs 45% too heavy, and Nb in SrTiO₃ 65% too light. Two labs' masses for Al in ZnO themselves differ by a factor of 1.8. The rise of the absorption edge, or of the Fermi level over the valence edge, missed our check: for 10 donors in oxides and GaN, HSE06's was always above the measured one, by a median of 0.24 eV, or 82%, and the meta-GGAs' by 0.23 to 0.29 eV. It had the right order in 39 of the 41 pairs of one lab's samples that differ by over 0.05 eV. The gap's narrowing by carriers missed our check: for Si in β-Ga₂O₃ and Zn in GaAs, HSE06 gave only about 12% of that inferred from measurements, and the meta-GGAs about 5%. In our tests on F in ZnO and Al in Si, a cutoff of 620 eV with finer grids moved the meta-GGAs' change of gap, Fermi level and mass by at most 1%. For Al in 54 atoms of Si, a finer k-mesh moved HSE06's by 3%, 1% and under 1%. The array's shape matters. For 147 dopants in two shapes of cell, scaled to one concentration, r²SCAN's change of gap differed by a median of 0.012 eV (28% of it), and for one in ten by over 0.04 eV, or more than its own size. Between two shapes of cell, for 120 donors and acceptors in r²SCAN, the dopant's effect on the Fermi level differed by a median of 0.006 eV (2% of its depth), and for one in ten by over 0.04 eV (9%). Its effect on the mass differed by under 4% of the mass for nine in ten.", "r²SCAN, a meta-GGA": {"k_mesh": "3×3×3, through Γ", "spin": "It was run without spin.", "outcome": "Each dopant gives 1 free hole to the host's valence band, or 2.2×10²⁰ cm⁻³.", "undoped_gap_eV": 0.774, "gap_change_eV": -0.021, "conduction_edge": {"shift_eV": 0.016, "weight_kept_percent": 99, "on_the_dopant_percent": 0.2}, "valence_edge": {"shift_eV": 0.037, "weight_kept_percent": 98, "on_the_dopant_percent": 0.8}, "next_valleys": [{"band": "conduction", "at": "L", "from_the_edge_when_undoped_eV": 0.421, "change_eV": 0.004}], "free_holes": {"with_the_dopant": {"fermi_level_below_the_valence_edge_eV": 0.132, "fermi_level_below_the_conduction_edge_eV": 0.885, "optical_mass_in_electron_masses": 0.284, "unscreened_plasma_energy_eV": 1.03}, "undoped_in_a_uniform_background": {"gap_change_eV": 0.005, "fermi_level_below_the_valence_edge_eV": 0.137, "optical_mass_in_electron_masses": 0.28, "unscreened_plasma_energy_eV": 1.03}, "undoped_with_rigid_bands": {"fermi_level_below_the_valence_edge_eV": 0.137, "optical_mass_in_electron_masses": 0.28, "unscreened_plasma_energy_eV": 1.03, "states_at_the_fermi_level_per_eV_cm3": 2.5e+21}, "rigid_bands'_change_with_spin_orbit_coupling": {"fermi_level's_depth_eV": 0.051, "optical_mass_percent": 19}}, "band_at_the_fermi_surface": {"slope_over_the_undoped_band's": 0.99, "at_each_pair_of_k_points": [0.99, 0.99, 0.99, 0.98], "with_only_the_seven_nearest_put_down_to_the_array": 0.98, "with_the_array's_own_slowing": 0.97, "weight_kept_percent": 94, "on_the_dopant_percent": 1.0, "mostly_in_its_shell": "p", "on_the_replaced_atom_when_undoped_percent": 0.4}, "scattering_potential_for_holes_eV_ang3": 87.0}, "TASK, a meta-GGA made for band gaps": {"k_mesh": "3×3×3, through Γ", "spin": "It was run without spin.", "outcome": "Each dopant gives 1 free hole to the host's valence band, or 2.2×10²⁰ cm⁻³.", "undoped_gap_eV": 1.105, "gap_change_eV": -0.022, "conduction_edge": {"shift_eV": 0.017, "weight_kept_percent": 99, "on_the_dopant_percent": 0.2}, "valence_edge": {"shift_eV": 0.039, "weight_kept_percent": 98, "on_the_dopant_percent": 0.7}, "next_valleys": [{"band": "conduction", "at": "L", "from_the_edge_when_undoped_eV": 0.541, "change_eV": 0.004}], "free_holes": {"with_the_dopant": {"fermi_level_below_the_valence_edge_eV": 0.148, "fermi_level_below_the_conduction_edge_eV": 1.231, "optical_mass_in_electron_masses": 0.26, "unscreened_plasma_energy_eV": 1.07}, "undoped_in_a_uniform_background": {"gap_change_eV": 0.005, "fermi_level_below_the_valence_edge_eV": 0.153, "optical_mass_in_electron_masses": 0.256, "unscreened_plasma_energy_eV": 1.08}, "undoped_with_rigid_bands": {"fermi_level_below_the_valence_edge_eV": 0.153, "optical_mass_in_electron_masses": 0.256, "unscreened_plasma_energy_eV": 1.08, "states_at_the_fermi_level_per_eV_cm3": 2.2e+21}}, "band_at_the_fermi_surface": {"slope_over_the_undoped_band's": 0.99, "at_each_pair_of_k_points": [0.99, 0.99, 0.99, 0.98], "with_only_the_seven_nearest_put_down_to_the_array": 0.98, "with_the_array's_own_slowing": 0.97, "weight_kept_percent": 95, "on_the_dopant_percent": 0.9, "mostly_in_its_shell": "p", "on_the_replaced_atom_when_undoped_percent": 0.4}, "scattering_potential_for_holes_eV_ang3": 93.0}, "LAK, a meta-GGA made for gaps and bonding": {"k_mesh": "3×3×3, through Γ", "spin": "It was run without spin.", "outcome": "Each dopant gives 1 free hole to the host's valence band, or 2.2×10²⁰ cm⁻³.", "undoped_gap_eV": 1.112, "gap_change_eV": -0.026, "conduction_edge": {"shift_eV": 0.017, "weight_kept_percent": 99, "on_the_dopant_percent": 0.2}, "valence_edge": {"shift_eV": 0.042, "weight_kept_percent": 97, "on_the_dopant_percent": 0.9}, "next_valleys": [{"band": "conduction", "at": "L", "from_the_edge_when_undoped_eV": 0.45, "change_eV": 0.004}], "free_holes": {"with_the_dopant": {"fermi_level_below_the_valence_edge_eV": 0.128, "fermi_level_below_the_conduction_edge_eV": 1.214, "optical_mass_in_electron_masses": 0.302, "unscreened_plasma_energy_eV": 0.996}, "undoped_in_a_uniform_background": {"gap_change_eV": 0.004, "fermi_level_below_the_valence_edge_eV": 0.134, "optical_mass_in_electron_masses": 0.296, "unscreened_plasma_energy_eV": 1.01}, "undoped_with_rigid_bands": {"fermi_level_below_the_valence_edge_eV": 0.134, "optical_mass_in_electron_masses": 0.296, "unscreened_plasma_energy_eV": 1.01, "states_at_the_fermi_level_per_eV_cm3": 2.5e+21}}, "band_at_the_fermi_surface": {"slope_over_the_undoped_band's": 0.98, "at_each_pair_of_k_points": [0.98, 0.98, 0.98, 0.98], "with_only_the_seven_nearest_put_down_to_the_array": 0.97, "with_the_array's_own_slowing": 0.96, "weight_kept_percent": 93, "on_the_dopant_percent": 1.2, "mostly_in_its_shell": "p", "on_the_replaced_atom_when_undoped_percent": 0.4}, "scattering_potential_for_holes_eV_ang3": 100.0}, "no_result": {"HSE06": "It wasn't run in this cell."}, "agreement": "The methods agree on the number of free carriers. At the undoped lattice the gap narrows in r²SCAN, TASK and LAK. Against the rigid bands', the optical mass changes by no more than 8% in r²SCAN, TASK and LAK."}, "run_times": ["PBEsol relaxation of a doped cell in VASP, 6 runs (64 atoms): 171 to 437 s each on 8 vCPUs (AMD EPYC).", "r²SCAN relaxation of a doped cell in VASP (64 atoms): 473 s on 16 vCPUs (AMD EPYC).", "r²SCAN relaxation of a doped cell in VASP, 2 runs (64 to 216 atoms): 1,285 to 4,911 s each on 32 vCPUs (AMD EPYC).", "r²SCAN bands of the doped cell in VASP (216 atoms): 5,563 s on 32 vCPUs (AMD EPYC).", "r²SCAN bands of the undoped cell in VASP (216 atoms): 2,831 s on 32 vCPUs (AMD EPYC).", "r²SCAN bands of the undoped cell with carriers in a uniform background in VASP (216 atoms): 2,676 s on 32 vCPUs (AMD EPYC).", "TASK bands of the doped cell in VASP (216 atoms): 2,418 s on 32 vCPUs (AMD EPYC).", "TASK bands of the undoped cell in VASP (216 atoms): 2,156 s on 32 vCPUs (AMD EPYC).", "TASK bands of the undoped cell with carriers in a uniform background in VASP (216 atoms): 2,442 s on 32 vCPUs (AMD EPYC).", "LAK bands of the doped cell in VASP (216 atoms): 2,661 s on 32 vCPUs (Intel Xeon).", "LAK bands of the undoped cell in VASP (216 atoms): 3,236 s on 32 vCPUs (AMD EPYC).", "LAK bands of the undoped cell with carriers in a uniform background in VASP (216 atoms): 2,493 s on 32 vCPUs (Intel Xeon).", "r²SCAN stress of the doped cell in VASP (216 atoms): 2,801 s on 32 vCPUs (AMD EPYC).", "r²SCAN stress of the undoped cell in VASP (216 atoms): 1,239 s on 32 vCPUs (Intel Xeon)."]}